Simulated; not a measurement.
{"formula": "Zr3CoCu2", "space_group": "Cmmm", "property": "magnetic ground state among collinear orders", "method": {"name": "r²SCAN", "program": "dft", "known_error": "On metals of V to Ni other than oxides and halides in our tests, it told rightly whether a magnet has a net moment or is an antiferromagnet in 82 of 96, made strong magnets' net moments 14% too large on average, and gave moments to 13 of 22 that have no magnetic order. Its competing phases and elements may have used any of our builds. Put on one zero, their energies agreed within 0.13 meV per atom in nine of ten, but about one magnetic run in fifty ended in another state."}, "notes": ["The moments are spins alone, and a site's is that within a sphere whose radius is about 0.4 of its atom's shortest bond.", "A label such as Zr1 counts that element's sites, in the structure's order.", "Moments that are too large can reverse the polarisation's sign, as they do in iron.", "r²SCAN puts the magnetic metals Cr, Fe and Co too low in energy beside many of their compounds, so one that has been made can seem unstable, most of all where that element is among its competing phases.", "In our tests r²SCAN made most magnetic metals' net moments too large, a few by over half. A weak moment can be several times too large, and even a large one may not be real."], "caution": "Some of these results are doubtful; see the notes after them.", "values": {"magnetic_order": "ferrimagnetic", "kind_of_order_is_decided_in_this_method": true, "net_moment_μB_per_formula_unit": 0.36, "magnetisation_T": 0.041, "site_moments_μB": {"Zr1": 0.33, "Zr2": 0.31, "Co": -1.58, "Cu": 0.09}, "spin_polarisation_at_fermi_level_percent": -24, "list_of_orders": [{"order": "parallel spins on Co", "energy_meV_per_magnetic_atom": 0}, {"order": "spins opposed in none of the Co–Co pairs at 3.24 Å, none at 4.61 Å and half at 7.24 Å", "energy_meV_per_magnetic_atom": 36}, {"order": "spins opposed in half of the Co–Co pairs at 3.24 Å, none at 4.61 Å and none at 7.24 Å", "energy_meV_per_magnetic_atom": 54}, {"order": "spins opposed in none of the Co–Co pairs at 3.24 Å, none at 4.61 Å and all at 7.24 Å", "energy_meV_per_magnetic_atom": 69}, {"order": "spins opposed in all of the Co–Co pairs at 3.24 Å, none at 4.61 Å and none at 7.24 Å", "energy_meV_per_magnetic_atom": 109}]}, "structure": {"cell": {"a": 4.612, "b": 13.746, "c": 3.235}, "sites": [["Zr", "2a", 0, 0, 0], ["Zr", "4i", 0, 0.3373, 0], ["Co", "2c", 0.5, 0, 0.5], ["Cu", "4j", 0, 0.1705, 0.5]], "relaxed_in": "r²SCAN", "starting_structure": "a calculated one from the Alexandria database"}, "ground_state": {"method": "r²SCAN", "program": "dft", "energy_above_hull_meV_per_atom": 39}, "notes_on_the_results": {"notes": ["By their coarse meshes of k-points, the list's energies can be several meV off.", "The polarisation is averaged over about 0.1 eV, and is negative since it favours the minority spin.", "The sites' moments are largely cancelled by an opposed spin that is spread over the other atoms and between them.", "This is the lowest state found from 11 collinear starts. The list's distances and energies, per Co, are from rougher runs with fewer k-points, on the structure relaxed from parallel spins. With the two compared states relaxed and with the full k-points, the best other state of short period whose large spins aren't parallel (spins opposed in none of the pairs at 3.24 Å, none at 4.61 Å and all at 7.24 Å) lies 69 meV per Co higher. An order that turns over less often, as with two layers up and two down, or unevenly, as with one spin in four, lies closer to parallel spins, at +36 meV per Co in the rougher runs, but isn't counted as the best other state. At least one more order whose period is longer than the shortest in its direction lies closer too, and isn't counted either. The list leaves out further states, from +84 up."]}}